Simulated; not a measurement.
{"formula": "Cs(NH3)2Cl", "space_group": "C2/c", "property": "effective masses", "method": {"name": "r²SCAN+rVV10 without spin–orbit coupling or phonons, as the bare bands' conductivity masses, averaged over each edge's carriers at 300 K", "program": "The DFT code and BoltzTraP2 26.3.1", "known_error": "We have no test on bands as narrow as its holes', whose masses depend strongly on the functional, and whose real carriers often hop as small polarons, while in our tests the electrons' masses of 12 semiconductors were 8% off HSE06's."}, "notes": ["A carrier's mass is the harmonic mean over directions.", "The distance to the next band is the least at one k-point, among the states within 0.1 eV of the edge.", "Coordinates of k are in the reciprocal axes of the conventional cell.", "The remaining notes are on the crystal's structure and ground state.", "The gap in r²SCAN+rVV10 is typically 20 to 30% too narrow, by our tests."], "values": {"electron_mass_mₑ": 0.5, "electron_masses_by_direction_mₑ": {"along b": 0.47, "at 12° from [101]": 0.5, "at 8° from [10−1]": 0.52}, "electron_mass_within_layers_mₑ": 0.51, "electron_density_of_states_mass_mₑ": 0.49, "effective_density_of_conduction_states_at_300_K_per_cm3": 8.5e+18, "conduction_bottom_at": "Γ", "distance_to_the_next_conduction_band_eV": 1.68, "hole_mass_mₑ": 9.5, "hole_masses_by_direction_mₑ": {"at 7° from c": 6.6, "along b": 11, "at 7° from the normal to the bc plane": 14}, "hole_mass_within_layers_mₑ": 9.0, "hole_density_of_states_mass_mₑ": 12, "effective_density_of_valence_states_at_300_K_per_cm3": 1.1e+21, "valence_top_at": "near k = (0.2, 0, −0.06)", "distance_to_the_next_valence_band_eV": 0.0}, "structure": {"cell": {"a": 6.958, "b": 12.644, "c": 6.49, "beta": 113.22}, "sites": [["Cs", "4e", 0, 0.2114, 0.25], ["N", "8f", 0.2405, 0.0673, 0.7087], ["H", "8f", 0.0865, 0.0502, 0.6612], ["H", "8f", 0.1834, 0.503, 0.2795], ["H", "8f", 0.21, 0.4041, 0.1315], ["Cl", "4e", 0, 0.6735, 0.25]], "relaxed_in": "r²SCAN+rVV10", "starting_structure": "a calculated one from the Alexandria database"}, "ground_state": {"method": "r²SCAN+rVV10", "program": "dft", "energy_above_hull_meV_per_atom": 27, "magnetic_order": "none"}, "notes_on_the_results": {"notes": ["The valence band comes within 0.02 eV of its top at Γ too."]}, "run_times": {"this_property": ["r²SCAN+rVV10 single point with band energies, 5 runs (20 atoms, 36 k-points): from 7 s (bands at 290 k-points) to 13 s (bands at 320 k-points) on 16 vCPUs (Intel Xeon), summing to 45 s.", "r²SCAN+rVV10 single point with band energies (20 atoms, 36 k-points, bands at 1 k-point): 8 s on 4 vCPUs (Intel Xeon).", "BoltzTraP2, band interpolation and Boltzmann transport (20 atoms, 7 bands, 453 irreducible k-points): 10 s on 4 vCPUs (AMD EPYC).", "Together these used 13 vCPU-minutes."]}}